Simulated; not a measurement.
{"formula": "Be(BH4)2", "space_group": "C2/c", "property": "orbital make-up of the electronic states", "method": {"name": "r²SCAN+rVV10, with Löwdin's projections of the states", "program": "our DFT code", "known_error": "In our tests on 61 crystals, our DFT code and VASP agreed within 0.05 eV on a centre and 1 point on a share nine times in ten, but another choice of orbitals often changes a share by 10 to 60% of itself, and typically moves a centre by 0.1 eV, or by 0.3 for an early metal's d and 0.7 for a metal's p."}, "notes": ["Our DFT code projects the states on free atoms' orbitals, made orthogonal by Löwdin's method, and our own script averages over energy, so counts and shares are approximate.", "A shell's centre is the mean energy of the middle 80% of its filled states, over all its element's atoms, and its marks are the means around their 10% and 90% points. Its count includes its share of the bonds, so a formally empty shell has one too.", "Energies are from the valence-band top, and states are counted down to −12 eV, or −17 for B 2p. A shell may have gaps between its marks, so its centre is a mean and needn't be a level. Weight in a distant band can pull a mark far out, and the centre too.", "The shares of the highest filled and the lowest empty state are means over any states that are degenerate with them. Those within 0.3 eV can differ, since a flatter band nearby can outweigh that state.", "The remaining notes are on the crystal's structure and ground state.", "The gap in r²SCAN+rVV10 is typically 20 to 30% too narrow, by our tests."], "caution": "Some of these results are doubtful; see the notes after them.", "structure": {"cell": {"a": 10.515, "b": 6.542, "c": 6.269, "beta": 126.82}, "sites": [["Be", "4e", 0, 0.0366, 0.25], ["B", "8f", 0.0895, 0.2052, 0.5749], ["H", "8f", 0.0526, 0.2076, 0.1082], ["H", "8f", 0.1182, 0.131, 0.7802], ["H", "8f", 0.1407, 0.3752, 0.6212], ["H", "8f", 0.1645, 0.0966, 0.5245]], "relaxed_in": "r²SCAN+rVV10", "starting_structure": "a calculated one from the Alexandria database"}, "values": {"filled_shells": {"B 2p": {"electrons_per_atom": 2.6, "centre_eV": -1.54, "lower_mark_eV": -3.8, "upper_mark_eV": -0.3}, "H 1s": {"electrons_per_atom": 0.9, "centre_eV": -2.8, "lower_mark_eV": -7.7, "upper_mark_eV": -0.4}}, "shares_within_0.3_eV_of_the_valence_band_top_percent": {"H 1s": 49, "B 2p": 49, "the rest": 2}, "shares_within_0.3_eV_of_the_conduction_band_bottom_percent": {"B 2p": 35, "H 1s": 8, "the rest": 57}, "shares_of_the_highest_filled_state_percent": {"H 1s": 51, "B 2p": 48, "the rest": 1}, "shares_of_the_lowest_empty_state_percent": {"B 2p": 32, "H 1s": 6, "the rest": 62}}, "ground_state": {"method": "r²SCAN+rVV10", "program": "our DFT code", "energy_above_hull_meV_per_atom": 21, "magnetic_order": "none"}, "notes_on_the_results": {"notes": ["The rest of the states lies in shells that aren't named, such as most elements' outer s, or in no orbital, as between the atoms. At the conduction-band bottom it is so large that the named shells are a poor description.", "The remaining notes are on the crystal's structure and ground state.", "The crystal lies 21 meV per atom above another structure of this formula, in space group I4_1cd."]}, "run_times": {"this_property": ["Our DFT code, r²SCAN+rVV10 single point with density of states (22 atoms, 6×6×6 k-mesh, 12×12×12 k-mesh for the density of states): 20 s on 16 vCPUs (Intel Xeon)."]}}